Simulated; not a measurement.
{"material": "amorphous SiO₂/largely crystalline HfO₂ with an oxide layer of 50% B and 50% Ca, at 10.9×10¹⁴ cations/cm²", "family": "thinner and thicker dipole layers between amorphous silica and largely crystalline hafnia", "design": {"dopant": "B", "codopant": "Ca", "share": 50, "cations": 12}, "added_cations_1e14_per_cm2": {"B": 5.44, "Ca": 5.44}, "method": "Learned potentials made this structure. NEP89 quenched the two films, and PET-MAD relaxed them, and then, with every mass set to 25 u, melted the middle of the stack at 5000 K, held it at 3200 K for 4.5 ps, cooled it to 1400 K in 9 ps and then to 100 K, and relaxed it. r²SCAN at 500 eV (PAW, Γ point, dipole correction) then relaxed it for up to 12 steps, towards 0.12 eV/Å. Atoms tagged 0 stayed where the potentials put them, and those tagged 2 moved as one body. The undoped stacks' and crystalline oxides' values were calculated beforehand in the DFT code, with the same PAW files. A threshold shift is the vacuum step of a blank, which is the same stack with a layer of HfO₂, less this stack's. The blank's layer has as many cations as this one. What HSE06 adds to the blank is taken from a blank with eight. No cell was tested for whether bonds still join the silica to the hafnia.", "check_against_measurements": "At this dose the method failed its check. With La, Al and Y, mean shifts from the blank were 0.37 V off, where predicting no shift gives 0.29, though the three came out in the measured order. From the stack with no layer, which wasn't the check's zero, they were 0.20 V off. The measured values were interpolated or scaled from other doses, and the other elements and quantities are unchecked at this one. No measured shift was compared for B. No measured shift was compared for Ca.", "limits": "There is no silicon channel, gate metal or fixed charge, and the layer was put at the interface by hand. The potentials have no explicit long-range electrostatics. PET-MAD's energies favour large dipoles more than r²SCAN's do, so it probably exaggerates differences between layers. The slab's free faces can set its gap. The melt's height is fixed by an assumed volume for each oxide, which the added thickness mostly repeats.", "note": "This is one small glass. Its step scatters from glass to glass by 0.6 to 1.2 V, depending on the layer, so only the mean of many is a prediction. A state's shares are as the DFT code divides it among the atoms, and another division would give other shares.", "zero_of_the_shifts": "The blank only adds HfO₂ to HfO₂, which should shift nothing, yet its vacuum step lies 0.41 ± 0.05 V from that of the stack with no layer, for an unknown cause. So the zero of these shifts is unsure by about that much, and those from the blank were mostly more negative than the measured ones.", "threshold_shift_of_all_cells_V": {"mean": -0.853, "standard_error": 0.074, "cells": 128, "mean_from_the_stack_with_no_layer": -0.443}, "r2SCAN": {"vacuum_step_hafnia_less_silica_eV": -1.198, "slab_gap_eV": 3.97, "highest_filled_state_shares": {"Si": 0.01, "O": 0.94, "Hf": 0.04, "Ca": 0.01, "B": 0.0}, "lowest_empty_state_shares": {"Si": 0.0, "O": 0.39, "Hf": 0.61, "Ca": 0.0, "B": 0.0}, "threshold_shift_V": -0.407, "largest_force_left_eV_per_angstrom": 0.719, "dopants": {"B": {"effective_coordination_number": 3.12, "oxygen_bond_angstrom": 1.391, "share_of_its_oxygens_on_Si": 0.29, "share_of_its_oxygens_on_Hf": 0.53}, "Ca": {"effective_coordination_number": 5.04, "oxygen_bond_angstrom": 2.343, "share_of_its_oxygens_on_Si": 0.54, "share_of_its_oxygens_on_Hf": 0.38}}, "Si_O_Si_bridges": 41, "oxygens_on_one_Si": 14, "O_O_bonds": 0}, "structure_from_the_learned_potentials": {"cell_angstrom": [10.5, 10.5, 30.0], "elements": "Si Si Si O Si O Si O O O O Si Si Si Si O O Si O Si Si O O Si O Si O O Si O O Si O Si O Si Si O Si Si Si O O O O O O O O Si O O O O Si O O O O O O O O O O O O O O O O O O Hf Hf O O O O O O O O O Hf O O O O O O O O Hf O O O Hf O Hf O O Hf O Hf Hf Hf O O O Hf O O Hf Hf O O Hf O O Hf Hf O O O Hf Hf O O Hf Hf O Hf O O O O Hf Hf O O Hf O O Ca B B O B Ca O O O Ca Ca Ca B O O O O O O O O O B O B O Ca", "tags": "101111000111011101011101101001101000010001110000010101001001000001010111211112112111222122212111221211221122222222112222112121111211212112121221111111111111111111111111111", "positions_angstrom": [[4.45, 6.182, 10.775], [4.583, 10.281, 6.386], [7.108, 4.276, 14.354], [0.623, 8.756, 10.224], [8.576, 8.179, 12.219], [8.439, 3.954, 10.337], [7.96, 3.932, 8.771], [3.571, 0.845, 5.628], [2.392, 4.998, 7.89], [2.494, 0.04, 12.622], [5.725, 6.739, 9.96], [0.326, 5.266, 19.308], [2.43, 1.911, 6.145], [3.69, 0.568, 11.614], [4.855, 3.031, 10.738], [3.066, 0.587, 10.093], [4.439, 0.126, 7.988], [1.083, 0.337, 13.347], [9.932, 1.533, 7.644], [7.836, 3.284, 11.678], [9.052, 0.56, 11.562], [5.723, 4.988, 13.949], [4.771, 2.489, 9.166], [4.502, 5.995, 13.75], [6.35, 2.883, 11.275], [3.667, 1.329, 8.79], [3.074, 6.657, 10.054], [2.744, 3.464, 5.716], [8.448, 7.494, 6.942], [9.9, 8.196, 13.225], [10.489, 3.809, 14.63], [3.612, 7.319, 6.673], [4.423, 4.58, 10.824], [7.721, 10.218, 6.204], [0.664, 5.128, 6.024], [2.115, 6.365, 8.721], [6.062, 6.389, 8.411], [0.013, 0.332, 12.166], [2.249, 4.91, 6.265], [8.604, 1.15, 8.498], [9.87, 1.815, 6.04], [7.963, 4.329, 12.915], [9.031, 7.372, 10.861], [10.079, 5.293, 17.9], [9.361, 3.34, 5.703], [0.924, 1.578, 5.575], [7.606, 2.42, 8.313], [9.434, 7.773, 8.22], [8.337, 8.736, 5.902], [10.174, 7.628, 9.659], [4.711, 6.505, 7.551], [3.974, 2.174, 11.785], [7.852, 10.403, 7.817], [8.15, 9.767, 11.956], [9.651, 4.77, 6.446], [9.295, 4.494, 8.019], [0.638, 6.306, 9.376], [6.132, 10.405, 5.859], [3.072, 6.178, 5.616], [0.992, 1.654, 14.272], [4.128, 8.732, 6.086], [7.008, 7.414, 7.636], [8.808, 6.131, 6.112], [6.715, 4.896, 8.401], [2.352, 7.602, 7.682], [3.181, 5.094, 13.863], [8.712, 0.802, 5.461], [4.438, 6.785, 12.297], [2.51, 1.845, 7.772], [9.039, 0.799, 9.984], [6.789, 2.708, 14.659], [8.538, 1.937, 12.23], [8.603, 1.725, 24.466], [5.838, 8.704, 18.918], [8.385, 10.467, 20.337], [8.281, 1.626, 16.226], [4.397, 10.456, 18.872], [8.573, 3.476, 22.511], [4.056, 3.095, 18.668], [1.971, 8.69, 20.624], [0.918, 8.711, 24.539], [4.518, 8.642, 20.803], [7.214, 5.009, 20.535], [9.23, 7.474, 18.921], [4.727, 5.214, 22.996], [8.606, 8.718, 24.475], [8.57, 10.465, 22.519], [9.494, 10.323, 18.52], [5.847, 3.467, 22.699], [3.357, 1.718, 24.478], [8.576, 6.976, 22.51], [4.456, 1.757, 20.858], [0.603, 6.97, 22.71], [3.09, 3.39, 20.429], [8.004, 5.049, 15.432], [1.358, 6.552, 19.518], [3.359, 8.709, 24.466], [7.317, 6.967, 24.092], [4.688, 4.792, 17.084], [9.983, 5.222, 22.997], [0.181, 7.352, 15.248], [6.611, 6.87, 18.922], [7.312, 3.471, 24.092], [3.324, 6.947, 22.518], [8.012, 6.865, 20.377], [2.992, 10.438, 20.356], [9.983, 8.717, 23.009], [3.318, 10.47, 22.521], [3.318, 3.458, 22.512], [3.357, 5.205, 24.472], [9.984, 1.719, 23.004], [0.916, 1.72, 24.534], [0.914, 5.219, 24.53], [7.314, 10.469, 24.1], [3.875, 6.513, 16.741], [9.805, 5.233, 20.662], [0.595, 3.469, 22.713], [2.068, 10.465, 24.109], [6.168, 8.715, 24.523], [0.596, 10.466, 22.726], [8.288, 3.406, 20.466], [3.225, 7.096, 20.368], [6.162, 5.218, 24.521], [1.643, 3.569, 12.988], [8.604, 5.226, 24.463], [0.408, 8.618, 19.238], [5.625, 1.564, 19.164], [7.109, 1.745, 20.518], [4.008, 7.543, 18.436], [2.066, 6.961, 24.103], [8.026, 10.13, 16.789], [1.962, 1.704, 20.578], [4.726, 1.719, 23.002], [9.787, 8.984, 20.914], [6.164, 1.724, 24.525], [9.697, 1.588, 20.916], [7.169, 8.806, 20.508], [4.735, 8.713, 22.999], [0.433, 1.828, 19.145], [5.842, 10.468, 22.715], [9.324, 9.321, 15.492], [2.067, 3.465, 24.1], [5.849, 6.963, 22.701], [3.948, 5.229, 20.757], [0.97, 0.082, 16.53], [2.015, 4.91, 13.123], [7.236, 1.598, 15.332], [1.31, 5.942, 12.654], [1.032, 7.335, 16.34], [1.783, 8.04, 11.891], [4.889, 10.101, 11.921], [6.695, 0.334, 15.22], [7.392, 7.528, 13.034], [8.151, 6.61, 17.13], [6.056, 9.266, 13.538], [9.592, 3.472, 16.642], [4.988, 3.679, 17.792], [1.285, 3.916, 19.549], [9.204, 2.916, 18.823], [6.764, 8.595, 17.016], [1.002, 8.355, 17.24], [0.793, 2.078, 17.279], [0.944, 9.563, 14.383], [6.948, 0.072, 18.629], [1.989, 6.358, 16.42], [6.146, 2.973, 17.766], [0.851, 3.045, 13.978], [4.546, 7.125, 14.934], [10.248, 8.638, 14.606], [1.481, 10.432, 18.908], [9.76, 5.749, 13.716]]}, "structure_after_r2SCAN": {"cell_angstrom": [10.5, 10.5, 30.0], "elements": "Si Si Si O Si O Si O O O O Si Si Si Si O O Si O Si Si O O Si O Si O O Si O O Si O Si O Si Si O Si Si Si O O O O O O O O Si O O O O Si O O O O O O O O O O O O O O O O O O Hf Hf O O O O O O O O O Hf O O O O O O O O Hf O O O Hf O Hf O O Hf O Hf Hf Hf O O O Hf O O Hf Hf O O Hf O O Hf Hf O O O Hf Hf O O Hf Hf O Hf O O O O Hf Hf O O Hf O O Ca B B O B Ca O O O Ca Ca Ca B O O O O O O O O O B O B O Ca", "tags": "101111000111011101011101101001101000010001110000010101001001000001010111211112112111222122212111221211221122222222112222112121111211212112121221111111111111111111111111111", "positions_angstrom": [[4.39, 6.224, 10.732], [4.583, 10.281, 6.386], [7.22, 4.553, 14.198], [0.551, 8.756, 10.278], [8.538, 8.192, 12.152], [8.487, 3.896, 10.307], [7.96, 3.932, 8.771], [3.571, 0.845, 5.628], [2.392, 4.998, 7.89], [2.426, -0.034, 12.506], [5.717, 6.706, 9.959], [0.298, 5.639, 19.004], [2.43, 1.911, 6.145], [3.692, 0.584, 11.615], [4.742, 3.126, 10.714], [3.102, 0.551, 10.084], [4.439, 0.126, 7.988], [1.084, 0.43, 13.294], [9.932, 1.533, 7.644], [7.771, 3.36, 11.642], [8.992, 0.643, 11.553], [5.916, 5.357, 13.725], [4.771, 2.489, 9.166], [4.847, 6.518, 13.692], [6.218, 3.276, 11.29], [3.667, 1.329, 8.79], [3.046, 6.78, 10.026], [2.744, 3.464, 5.716], [8.448, 7.494, 6.942], [9.903, 8.227, 13.107], [10.545, 3.738, 14.285], [3.612, 7.319, 6.673], [4.156, 4.634, 10.749], [7.721, 10.218, 6.204], [0.664, 5.128, 6.024], [2.115, 6.365, 8.721], [6.062, 6.389, 8.411], [-0.046, 0.682, 12.205], [2.249, 4.91, 6.265], [8.604, 1.15, 8.498], [9.87, 1.815, 6.04], [8.103, 4.44, 12.802], [8.981, 7.315, 10.829], [10.13, 5.666, 17.559], [9.361, 3.34, 5.703], [0.924, 1.578, 5.575], [7.606, 2.42, 8.313], [9.434, 7.773, 8.22], [8.337, 8.736, 5.902], [10.15, 7.614, 9.665], [4.711, 6.505, 7.551], [3.894, 2.216, 11.748], [7.852, 10.403, 7.817], [8.19, 9.79, 11.896], [9.651, 4.77, 6.446], [9.295, 4.494, 8.019], [0.64, 6.308, 9.39], [6.132, 10.405, 5.859], [3.072, 6.178, 5.616], [1.403, 1.73, 14.202], [4.128, 8.732, 6.086], [7.008, 7.414, 7.636], [8.808, 6.131, 6.112], [6.715, 4.896, 8.401], [2.352, 7.602, 7.682], [3.52, 5.849, 14.361], [8.712, 0.802, 5.461], [4.399, 6.952, 12.189], [2.51, 1.845, 7.772], [9.056, 0.841, 9.98], [6.712, 3.06, 14.568], [8.202, 1.902, 12.182], [8.523, 2.11, 24.149], [5.791, 9.061, 18.598], [8.299, 10.847, 20.058], [8.374, 1.918, 15.906], [4.306, 10.859, 18.512], [8.493, 3.861, 22.195], [4.077, 3.512, 18.351], [1.923, 9.075, 20.337], [0.838, 9.096, 24.222], [4.445, 9.048, 20.478], [7.15, 5.388, 20.251], [9.201, 7.83, 18.614], [4.647, 5.599, 22.679], [8.526, 9.103, 24.158], [8.49, 10.85, 22.203], [9.431, 10.672, 18.283], [5.767, 3.852, 22.382], [3.277, 2.103, 24.161], [8.496, 7.361, 22.193], [4.404, 2.125, 20.54], [0.523, 7.355, 22.393], [3.066, 3.783, 20.106], [8.173, 5.306, 15.229], [1.297, 6.938, 19.261], [3.278, 9.094, 24.149], [7.237, 7.352, 23.775], [4.867, 5.273, 16.917], [9.903, 5.607, 22.68], [0.024, 7.529, 15.231], [6.566, 7.245, 18.612], [7.231, 3.856, 23.775], [3.244, 7.332, 22.201], [7.951, 7.239, 20.051], [2.96, 10.82, 20.062], [9.903, 9.102, 22.692], [3.237, 10.856, 22.204], [3.238, 3.843, 22.195], [3.276, 5.59, 24.155], [9.904, 2.104, 22.687], [0.836, 2.105, 24.217], [0.834, 5.604, 24.213], [7.234, 10.854, 23.783], [3.933, 6.878, 16.383], [9.747, 5.588, 20.328], [0.515, 3.854, 22.396], [1.988, 10.85, 23.792], [6.088, 9.1, 24.207], [0.516, 10.852, 22.409], [8.227, 3.797, 20.14], [3.171, 7.479, 20.038], [6.082, 5.603, 24.204], [2.395, 3.873, 13.845], [8.524, 5.611, 24.146], [0.344, 9.009, 18.98], [5.585, 1.937, 18.867], [7.052, 2.13, 20.233], [3.972, 7.908, 18.093], [1.986, 7.346, 23.786], [8.046, 10.476, 16.578], [1.928, 2.1, 20.287], [4.646, 2.104, 22.685], [9.701, 9.35, 20.622], [6.084, 2.109, 24.208], [9.64, 1.964, 20.604], [7.1, 9.175, 20.205], [4.654, 9.098, 22.682], [0.402, 2.196, 18.875], [5.762, 10.853, 22.398], [9.031, 9.395, 15.188], [1.987, 3.85, 23.784], [5.769, 7.348, 22.384], [3.893, 5.619, 20.444], [1.553, 0.477, 16.371], [2.424, 5.248, 13.685], [7.213, 1.938, 15.173], [1.607, 6.02, 12.961], [0.969, 7.669, 16.234], [1.873, 8.075, 11.84], [4.932, 10.219, 12.033], [6.583, 0.722, 15.154], [7.326, 7.629, 12.985], [8.262, 7.067, 16.723], [6.226, 9.51, 13.657], [9.643, 3.774, 16.373], [5.094, 4.128, 17.593], [1.268, 4.301, 19.247], [9.207, 3.308, 18.52], [6.728, 8.98, 16.748], [0.979, 8.794, 17.004], [0.851, 2.392, 17.007], [0.793, 9.725, 14.355], [6.893, 0.454, 18.35], [2.002, 6.783, 16.302], [6.252, 3.418, 17.615], [1.231, 3.156, 14.101], [4.972, 7.733, 14.769], [10.106, 8.762, 14.494], [1.44, 10.816, 18.656], [9.935, 5.803, 13.596]]}, "run_times": ["melt and quench of 2 cells with the learned potential PET-MAD, 64 runs (171 atoms): 2,069 to 6,524 s each on 4 vCPUs (AMD EPYC, Intel Xeon).", "r²SCAN relaxation, 128 runs (171 atoms): 123 to 849 s each on 16 vCPUs (AMD EPYC, Intel Xeon).", "HSE06 single point, 4 runs (171 atoms): 473 to 707 s each on 16 vCPUs (AMD EPYC)."]}